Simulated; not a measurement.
{"formula": "CuI", "space_group": "F-43m", "property": "the gap, split-off energies, and Rashba and valley splittings of an insulator", "method": {"name": "a study of the band edges with spin–orbit coupling, starting from the crystal as relaxed in r²SCAN+rVV10", "program": "dft", "settings": {"functional": "r2SCAN"}, "run_in": "r²SCAN with spin–orbit coupling", "as_run": ["The DFT code calculated the crystal again in r²SCAN with spin–orbit coupling, self-consistently and with no atom moved."], "in_general": "The DFT code finds the band edges self-consistently with spin–orbit coupling, on the ground state's structure. A Rashba or other linear coefficient is half the slope at which the spins' branches part, from where time reversal joins them. In r²SCAN, split-off energies lie typically 5% under the measurements in Carrier and Wei (arXiv:cond-mat/0403409). One giant Rashba splitting matches Sakano's photoemission (arXiv:1205.3005). The gaps are too narrow. The DFT code gives the levels and spins. Our own scripts take their differences and slopes, and take the crystal field out of a split-off energy by Hopfield's model."}, "notes": ["The DFT code calculated the crystal again in r²SCAN with spin–orbit coupling, self-consistently and with no atom moved."], "values": {"band_gap_with_spin–orbit_coupling_in_r²SCAN_in_eV": 1.58, "split-off_energy_of_the_valence_edge_in_r²SCAN_in_eV": 0.421, "spin_splitting_at_the_valence_edge_in_r²SCAN_in_meV": 4, "linear_coefficient_of_the_valence_edge's_spin_splitting_in_r²SCAN_in_eV_Å": null, "share_of_Rashba's_pattern_in_the_valence_edge's_spins_in_r²SCAN_in_%": null, "share_of_the_valence_edge's_spins_on_one_axis_in_r²SCAN_in_%": null, "overall_share_of_the_valence_edge's_spins_on_one_axis_in_r²SCAN_in_%": null, "split-off_energy_of_the_conduction_edge_in_r²SCAN_in_eV": null, "spin_splitting_at_the_conduction_edge_in_r²SCAN_in_meV": 0, "linear_coefficient_of_the_conduction_edge's_spin_splitting_in_r²SCAN_in_eV_Å": 0, "share_of_Rashba's_pattern_in_the_conduction_edge's_spins_in_r²SCAN_in_%": 0, "share_of_the_conduction_edge's_spins_on_one_axis_in_r²SCAN_in_%": null, "overall_share_of_the_conduction_edge's_spins_on_one_axis_in_r²SCAN_in_%": null, "valley_splitting_of_the_valence_edge_in_r²SCAN_in_meV": 0}, "structure": {"cell": {"a": 5.981}, "sites": [["Cu", "4a", 0, 0, 0], ["I", "4c", 0.25, 0.25, 0.25]], "relaxed_in": "r²SCAN+rVV10", "starting_structure": "a measured one from the Crystallography Open Database"}, "notes_on_the_results": {"notes": ["Band gap with the coupling: 1.58 eV, direct, at Γ, against 1.73 eV without it.", "Without the coupling, the valence edge at Γ is a threefold level. With it, the edge there is fourfold, counting spins, and a twofold level lies 421 meV lower, which is the split-off energy.", "Without the coupling, the conduction edge isn't a threefold level that lies clear of the other bands, so it gets no split-off energy.", "Spins at the valence edge: the band's two branches lie 3.8 meV apart. The edge lies 0.019 Å⁻¹ from Γ, where time reversal makes them meet, and under 1 meV higher than the band there. At Γ the level is fourfold, or nearly, so no one linear coefficient describes it. In the directions that were tried, a step of 0.004 Å⁻¹ parts the two levels nearest the gap as an α of up to 0.06 eV Å would, which doesn't count.", "Spins at the conduction edge: the band's two branches lie within 1 meV of each other. Near Γ they have no splitting that is linear in k, or one with a coefficient under 0.05 eV Å."]}, "run_times": {"this_calculation": ["r²SCAN single point, 2 runs (2 atoms): 2 s (9×9×9 k-mesh) and 6 s (6×6×6 k-mesh) on 4 vCPUs (Intel Xeon).", "r²SCAN single point with band energies, 2 runs (2 atoms, 6×6×6 k-mesh): 2 s (bands at 8 k-points) and 3 s (bands at 45 k-points) on 4 vCPUs (Intel Xeon).", "r²SCAN+SOC single point with band energies (2 atoms, 6×6×6 k-mesh, with a search for the band edges over many further k-points): 12 s on 4 vCPUs (Intel Xeon).", "Together these used 1.7 vCPU-minutes."]}}